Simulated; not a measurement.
{"layers_of": "CH", "formula": "CH", "series": "Only the coverage changes.", "face": "HfSi(210)", "about": "Part of a network of reactions for the thermal atomic layer deposition of HfSi on itself. The slab was cut from the crystal at rev-vdW-DF2's lattice (a = 6.878, b = 3.778, c = 5.234 Å), and is 6.0 Å thick, with its lowest 42% of atoms held and Si outermost. In rev-vdW-DF2 it had the lowest surface energy of 39 endings of 9 low-index faces that aren't polar, each in its smallest cell, at chemical potentials midway between those of the film's equilibria with its two neighbouring solids. In rev-vdW-DF2's tests of this slab with Cl, CO and an adatom, a finer k-mesh than the energies' moved an energy of adsorption by up to 0.004 eV (0.2%), a wider cell (where the site was the same) by 0.009 eV (0.5%), and more held layers by 0.07 eV (4.1%), where the percentages are of those energies' mean size.", "method": "Plane-wave PAW DFT in our DFT code. rev-vdW-DF2 made the structures and vibrations, from starts that learned potentials proposed, and r²SCAN+rVV10, optB88-vdW and RPBE are single points on those structures. optB88-vdW is close kin to rev-vdW-DF2, so their agreement shows little. RPBE has no dispersion, so it binds large fragments too weakly, to the slab and to each other. A star marks what is adsorbed. Energies are electronic, with no zero-point energy unless they say so. PET-MAD ran with D3 dispersion. The slab is Hf24Si24, with its lowest 20 atoms held, in a cell of 1.07 nm² by 20 Å, with a dipole correction. Its k-mesh is 2×2 shifted for structures and 3×3 for energies, which are extrapolated from a Gaussian smearing of 0.2 eV. Each energy had a search for lower electronic states. rev-vdW-DF2's also tested for a magnet, and the other methods have spin only where it found one. Each layer is the lowest that was found with every copy whole and touching the slab, and with no atom of the slab over about 1.8 Å from its site. It has to repeat with the cell, so an order that doesn't fit is missed. Copies may not come within bonding distance, of about 1.25 single bonds, except by metal, Si or B atoms, or as bare P. Nothing here tests a layer against breaking up, or against a compound of the film.", "known_errors": ["Against 9 binding energies of H, O and small molecules on Ru, Rh and Ir, derived from measurements, the mean absolute error was 0.33 eV (29% of the mean size) in rev-vdW-DF2, 0.49 (43%) in r²SCAN+rVV10, 0.33 (29%) in optB88-vdW and 0.29 (25%) in RPBE. In rev-vdW-DF2, all of them were too strong. RPBE's error is mostly that of NH₃ and two alkanes, which it binds too weakly or not at all. In rev-vdW-DF2, 7 differences between them of over 0.2 eV (0.61 on average) were 25% off, and 100% had the right sign. So rev-vdW-DF2 missed our pass mark (0.2 eV and 25%, with differences under 50% off and 85% right in sign). Trends between faces are barely tested. No measured case had a halogen, a precursor or a large ligand, or was on Mo or a compound.", "Against the 7 densest layers seen in vacuum on Ru and Rh, the mean absolute error was 0.10 of a layer (17% of the mean size) in rev-vdW-DF2, 0.14 (23%) in r²SCAN+rVV10, 0.10 (17%) in optB88-vdW and 0.08 (14%) in RPBE. Ours end where one more molecule binds by under 30 kT, partly at assumed temperatures, and Cl's and Br's were 56% and 31% too dense in rev-vdW-DF2, though slow sticking may limit the measured ones. Against 2 measured falls of binding with coverage on Ru, the mean absolute error was 0.18 eV (41% of the mean size) in rev-vdW-DF2, 0.15 (34%) in r²SCAN+rVV10, 0.18 (40%) in optB88-vdW and 0.07 (16%) in RPBE. So rev-vdW-DF2 met our pass mark (20% in the layers, and 0.2 eV and 50% in the falls). No measured case was of a large ligand, or on Mo or a compound.", "For 42 random fragments and faces, a search twice as long from another seed differed by 0.010 eV a copy on average over 216 counts (4% of their mean change with coverage), and 0.24 at worst, where no atom of the slab had moved by over 0.8 Å. Where one had, it was 0.037 eV a copy on average over 69 counts (11% of their mean change with coverage), and 0.23 at worst.", "In 54 random cases with no spin in the narrower cells, VASP's r²SCAN+rVV10 gave the changes in a copy's mean energy with coverage within 0.011 eV of this program's on average (2.4% of their mean size), and 0.05 eV at worst."], "search": "At each count the learned potential PET-MAD began 64 to 96 relaxations, of ordered and random arrangements and of changes to the lowest. Another learned potential also ranked the lowest, with short anneals. DFT relaxed up to 4 of each count, and a lower one may exist.", "reaction": "CH4(g) → CH* + 1.5 H2(g)", "how_to_read": "A further copy's energy is the mean for those added since the row before. Structures have z from the clean slab's highest atom. Distances between copies leave out H. Only the last listed copy vibrates, with everything else still, and it needn't be a typical one.", "clean_face_in_rev-vdW-DF2": {"sides_Å": [[11.48, 0.0], [-4.77, 9.32]], "repeats_of_its_smallest_cell": 2, "work_function_eV": 4.4, "highest_atoms_Å": "Si 4.94 3.32 -0.71; Si 2.56 7.98 -0.71; Si -0.15 2.08 -0.71; Si -2.54 6.73 -0.71; Hf 2.24 3.33 -0.88; Hf -0.15 7.99 -0.88; Hf 7.37 4.53 -0.87; Hf 4.98 9.19 -0.87; Hf 4.35 5.90 -0.44; Hf 6.74 1.24 -0.44; Hf -0.80 4.75 -0.43; Hf 1.59 0.09 -0.43; Si 1.60 5.85 -0.01; Si 3.99 1.19 -0.01; Si 6.65 7.20 0.00; Si 9.04 2.55 0.00"}, "layers": [{"copies": 1, "per_nm²": 0.9, "each_further_copy_eV": {"rev-vdW-DF2": 1.06, "r²SCAN+rVV10": 1.15, "optB88-vdW": 1.04, "RPBE": 1.46, "range": "0.42 eV, 36% of their mean size (0.11 eV without RPBE)", "signs": "agree"}, "in_rev-vdW-DF2": {"copies_by_their_bonds": {"C to 2 Hf and 1 Si": 1}, "bonds_to_the_slab_Å": {"C–Hf": "2.15 to 2.30", "C–Si": "1.86"}, "mean_bader_charge_e": -1.54, "work_function_eV": 4.41, "largest_move_of_a_slab_atom_Å": 0.18, "the_last_copy's_wavenumbers_cm-1": "321 445 475 566 702 3003", "structure_Å": "C 2.52 1.68 0.83; H 2.42 2.09 1.84"}}, {"copies": 4, "per_nm²": 3.7, "each_further_copy_eV": {"rev-vdW-DF2": 1.12, "r²SCAN+rVV10": 1.22, "optB88-vdW": 1.09, "RPBE": 1.53, "range": "0.44 eV, 35% of their mean size (0.13 eV without RPBE)", "signs": "agree"}, "mean_of_all_copies_eV": {"rev-vdW-DF2": 1.1, "r²SCAN+rVV10": 1.2, "optB88-vdW": 1.08, "RPBE": 1.51}, "in_rev-vdW-DF2": {"copies_by_their_bonds": {"C to 2 Hf and 1 Si": 4}, "bonds_to_the_slab_Å": {"C–Hf": "2.15 to 2.29", "C–Si": "1.86"}, "to_the_nearest_other_copy_Å": "5.23", "mean_bader_charge_e": -1.54, "work_function_eV": 4.36, "largest_move_of_a_slab_atom_Å": 0.23, "the_last_copy's_wavenumbers_cm-1": "306 428 465 566 697 3010", "structure_Å": "C 8.66 1.12 0.83; H 8.89 0.84 1.86; C 2.61 1.71 0.84; H 2.54 2.10 1.86; C 0.23 6.37 0.84; H 0.16 6.76 1.86; C 6.27 5.78 0.83; H 6.51 5.49 1.86"}}, {"copies": 6, "per_nm²": 5.6, "each_further_copy_eV": {"rev-vdW-DF2": 1.47, "r²SCAN+rVV10": 1.52, "optB88-vdW": 1.45, "RPBE": 1.9, "range": "0.45 eV, 28% of their mean size (0.07 eV without RPBE)", "signs": "agree"}, "mean_of_all_copies_eV": {"rev-vdW-DF2": 1.23, "r²SCAN+rVV10": 1.31, "optB88-vdW": 1.2, "RPBE": 1.64}, "in_rev-vdW-DF2": {"copies_by_their_bonds": {"C to 2 Hf and 1 Si": 6}, "bonds_to_the_slab_Å": {"C–Hf": "2.12 to 2.38", "C–Si": "1.83 to 1.85"}, "to_the_nearest_other_copy_Å": "3.13 to 3.30", "mean_bader_charge_e": -1.55, "work_function_eV": 4.23, "largest_move_of_a_slab_atom_Å": 0.32, "the_last_copy's_wavenumbers_cm-1": "274 482 540 600 723 3041", "structure_Å": "C 6.26 5.61 0.82; H 6.46 5.30 1.85; C 8.72 1.15 0.84; H 8.94 0.89 1.88; C 6.64 8.88 0.84; H 6.56 8.98 1.93; C 2.55 1.86 0.79; H 2.39 2.09 1.85; C 5.38 0.15 0.81; H 5.58 0.07 1.89; C 0.24 6.33 0.89; H 0.21 6.76 1.90"}}, {"copies": 8, "per_nm²": 7.5, "each_further_copy_eV": {"rev-vdW-DF2": 1.49, "r²SCAN+rVV10": 1.54, "optB88-vdW": 1.47, "RPBE": 1.94, "range": "0.47 eV, 29% of their mean size (0.07 eV without RPBE)", "signs": "agree"}, "mean_of_all_copies_eV": {"rev-vdW-DF2": 1.29, "r²SCAN+rVV10": 1.37, "optB88-vdW": 1.27, "RPBE": 1.71}, "in_rev-vdW-DF2": {"copies_by_their_bonds": {"C to 2 Hf and 1 Si": 8}, "bonds_to_the_slab_Å": {"C–Hf": "2.14 to 2.28", "C–Si": "1.82 to 1.83"}, "to_the_nearest_other_copy_Å": "3.07", "mean_bader_charge_e": -1.56, "work_function_eV": 4.18, "largest_move_of_a_slab_atom_Å": 0.34, "the_last_copy's_wavenumbers_cm-1": "364 477 506 621 698 3027", "structure_Å": "C 9.08 4.24 0.84; H 9.10 4.42 1.92; C 5.40 0.23 0.83; H 5.59 0.14 1.91; C 6.35 5.65 0.82; H 6.52 5.38 1.87; C 2.56 1.85 0.83; H 2.45 2.16 1.87; C 3.01 4.89 0.83; H 3.20 4.80 1.91; C 0.18 6.51 0.83; H 0.06 6.82 1.87; C 6.70 8.90 0.84; H 6.71 9.08 1.92; C 8.74 1.00 0.82; H 8.91 0.72 1.87"}}, {"copies": 9, "per_nm²": 8.4, "each_further_copy_eV": {"rev-vdW-DF2": 1.99, "r²SCAN+rVV10": 2.13, "optB88-vdW": 2.0, "RPBE": 2.56, "range": "0.57 eV, 26% of their mean size (0.14 eV without RPBE)", "signs": "agree"}, "mean_of_all_copies_eV": {"rev-vdW-DF2": 1.37, "r²SCAN+rVV10": 1.45, "optB88-vdW": 1.35, "RPBE": 1.81}, "in_rev-vdW-DF2": {"copies_by_their_bonds": {"C to 2 Hf and 1 Si": 7, "C to 1 Hf and 2 Si": 1, "C to 3 Hf and 1 Si": 1}, "bonds_to_the_slab_Å": {"C–Hf": "2.13 to 2.67", "C–Si": "1.81 to 1.91"}, "to_the_nearest_other_copy_Å": "3.04 to 3.22", "mean_bader_charge_e": -1.57, "work_function_eV": 4.14, "largest_move_of_a_slab_atom_Å": 0.36, "the_last_copy_is_bonded": "C to 2 Hf and 1 Si", "the_last_copy's_wavenumbers_cm-1": "360 458 462 617 674 3003", "structure_Å": "C 1.17 4.48 0.90; H 1.05 4.28 1.97; C 6.71 8.75 0.87; H 6.52 8.84 1.94; C 2.55 1.77 0.86; H 2.43 1.95 1.94; C 3.11 7.19 0.59; H 3.03 7.80 1.50; C 5.44 0.24 0.79; H 5.42 -0.01 1.87; C 6.24 5.51 0.78; H 6.34 5.18 1.82; C 8.73 0.97 0.79; H 8.88 0.68 1.84; C -1.64 7.33 0.43; H -2.04 7.13 1.43; C 9.04 4.23 0.81; H 9.00 4.51 1.87"}}, {"copies": 10, "per_nm²": 9.4, "each_further_copy_eV": {"rev-vdW-DF2": 2.23, "r²SCAN+rVV10": 2.38, "optB88-vdW": 2.22, "RPBE": 2.79, "range": "0.57 eV, 24% of their mean size (0.16 eV without RPBE)", "signs": "agree"}, "mean_of_all_copies_eV": {"rev-vdW-DF2": 1.46, "r²SCAN+rVV10": 1.54, "optB88-vdW": 1.44, "RPBE": 1.91}, "in_rev-vdW-DF2": {"copies_by_their_bonds": {"C to 2 Hf and 1 Si": 7, "C to 1 Hf and 2 Si": 1, "C to 2 Hf and 2 Si": 1, "C to 3 Hf and 1 Si": 1}, "bonds_to_the_slab_Å": {"C–Hf": "2.10 to 2.61", "C–Si": "1.79 to 2.01"}, "to_the_nearest_other_copy_Å": "2.86 to 3.22", "mean_bader_charge_e": -1.6, "work_function_eV": 4.11, "largest_move_of_a_slab_atom_Å": 0.55, "the_last_copy_is_bonded": "C to 2 Hf and 1 Si", "the_last_copy's_wavenumbers_cm-1": "350 470 522 621 662 3006", "structure_Å": "C 2.48 1.80 0.79; H 2.30 2.00 1.86; C 8.76 1.11 0.85; H 8.73 0.79 1.91; C 5.29 7.60 0.90; H 5.06 7.55 1.97; C -2.85 7.69 0.60; H -2.39 7.26 1.49; C -0.10 2.98 0.45; H 0.18 2.49 1.39; C 0.16 6.55 0.82; H 0.01 6.88 1.86; C 8.89 4.47 0.84; H 9.09 4.81 1.87; C 2.98 4.87 0.82; H 3.13 4.61 1.88; C 5.92 3.71 0.38; H 5.57 3.50 1.40; C 5.37 0.30 0.80; H 5.44 0.14 1.89"}}, {"copies": 12, "per_nm²": 11.2, "each_further_copy_eV": {"rev-vdW-DF2": 2.14, "r²SCAN+rVV10": 2.34, "optB88-vdW": 2.17, "RPBE": 2.88, "range": "0.74 eV, 31% of their mean size (0.20 eV without RPBE)", "signs": "agree"}, "mean_of_all_copies_eV": {"rev-vdW-DF2": 1.57, "r²SCAN+rVV10": 1.68, "optB88-vdW": 1.56, "RPBE": 2.07}, "in_rev-vdW-DF2": {"copies_by_their_bonds": {"C to 2 Hf and 2 Si": 8, "C to 2 Hf and 1 Si": 4}, "bonds_to_the_slab_Å": {"C–Hf": "2.05 to 2.65", "C–Si": "1.85 to 1.99"}, "to_the_nearest_other_copy_Å": "2.85 to 2.99", "mean_bader_charge_e": -1.68, "work_function_eV": 4.16, "largest_move_of_a_slab_atom_Å": 0.54, "the_last_copy_is_bonded": "C to 2 Hf and 2 Si", "the_last_copy's_wavenumbers_cm-1": "452 506 666 787 851 2994", "structure_Å": "C -0.16 2.93 0.39; H 0.07 2.60 1.41; C -2.55 7.58 0.39; H -2.31 7.26 1.41; C -2.59 4.73 0.42; H -2.69 5.12 1.44; C 11.28 0.08 0.42; H 11.17 0.47 1.44; C 0.91 9.11 0.42; H 1.17 8.79 1.44; C 3.30 4.45 0.42; H 3.55 4.13 1.44; C 0.49 6.22 1.04; H 0.55 6.69 2.03; C 2.87 1.56 1.04; H 2.94 2.04 2.03; C 8.69 1.42 1.04; H 9.11 1.20 2.03; C 6.30 6.08 1.04; H 6.72 5.86 2.02; C 5.63 2.82 0.38; H 5.51 3.20 1.41; C 3.24 7.47 0.38; H 3.12 7.86 1.41"}}], "denser_layers": "With 13 copies PET-MAD's relaxations left no such layer: two copies came within bonding distance (32 starts). DFT didn't try that count. So the last row is where the search ended, and a real layer may saturate before or after it.", "whether_the_methods_agree_on_further_copies": {"margin_eV": 0.05, "on_each_member's_sign": {"agree": 7, "disagree": 0}, "on_each_pair's_order": {"agree": 19, "disagree": 1, "too_close_to_tell": 1}}, "run_times": ["a search for a fragment's layers with the learned potential PET-MAD (76 atoms): 975 s on 16 vCPUs (Intel Xeon).", "anneals by molecular dynamics, and relaxations with a learned potential, and not DFT, 7 runs (50 to 72 atoms): 22 to 120 s each on one shared H100.", "relaxations with a learned potential, and not DFT, 7 runs (50 to 72 atoms): 1 s each on one shared H100.", "rev-vdW-DF2 relaxation of a slab in our DFT code, 27 runs (48 to 72 atoms): 26 to 555 s each on 16 vCPUs (AMD EPYC, Intel Xeon).", "rev-vdW-DF2 single point on a slab in our DFT code, with a search for lower electronic states, 9 runs (48 to 72 atoms): 19 to 1,011 s each on 16 vCPUs (AMD EPYC, Intel Xeon).", "r²SCAN+rVV10 single point on a slab in our DFT code, with a search for lower electronic states, 8 runs (48 to 72 atoms): 77 to 302 s each on 16 vCPUs (AMD EPYC, Intel Xeon).", "optB88-vdW single point on a slab in our DFT code, with a search for lower electronic states, 8 runs (48 to 72 atoms): 29 to 95 s each on 16 vCPUs (AMD EPYC, Intel Xeon).", "RPBE single point on a slab in our DFT code, with a search for lower electronic states, 8 runs (48 to 72 atoms): 22 to 73 s each on 16 vCPUs (AMD EPYC, Intel Xeon).", "rev-vdW-DF2 force constants of an adsorbate by finite differences in our DFT code, 7 runs (50 to 72 atoms): 111 to 823 s each on 16 vCPUs (AMD EPYC, Intel Xeon)."]}